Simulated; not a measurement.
{"formula": "BaCaSiS4", "space_group": "P2_1/m", "property": "Bader charges", "method": {"name": "r²SCAN+rVV10, with Bader's analysis of the density", "program": "our DFT code", "known_error": "In our tests on over 100 crystals, our DFT code's and VASP's mean charges of an element differed by 0.01 e in the median, and by about 0.3 e at most, in perchlorates, where our DFT code's match a calculation with all the electrons."}, "notes": ["A Bader charge is not an oxidation state: in a salt it's usually smaller, and in an alloy it also counts how the atoms share the space.", "Our own script averages the atoms' charges, and gives any maximum of the density on a bond between two like atoms of a non-metal or metalloid to those atoms.", "The remaining notes are on the crystal's structure and ground state.", "The gap in r²SCAN+rVV10 is typically 20 to 30% too narrow, by our tests."], "values": {"mean_charges_e": {"Ba": 1.53, "Ca": 1.55, "Si": 2.72, "S": -1.45}, "mean_basin_volumes_Å3": {"Ba": 26.6, "Ca": 13.7, "Si": 5.3, "S": 31.4}}, "structure": {"cell": {"a": 6.485, "b": 6.642, "c": 8.358, "beta": 108.11}, "sites": [["Ba", "2e", 0.2291, 0.25, 0.43], ["Ca", "2e", 0.2722, 0.25, 0.9484], ["Si", "2e", 0.7169, 0.25, 0.8149], ["S", "2e", 0.9057, 0.25, 0.6468], ["S", "2e", 0.909, 0.25, 0.0683], ["S", "4f", 0.4973, 0.5001, 0.2345]], "relaxed_in": "r²SCAN+rVV10", "starting_structure": "a calculated one from the Alexandria database"}, "ground_state": {"method": "r²SCAN+rVV10", "program": "our DFT code", "energy_above_hull_meV_per_atom": 0, "magnetic_order": "none"}, "run_times": {"this_property": ["Our DFT code, r²SCAN+rVV10 single point with Bader charges (14 atoms, 120 k-points): 15 s on 16 vCPUs (AMD EPYC)."]}}